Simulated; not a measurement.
{"formula": "Hg2P3Cl", "space_group": "C2/c", "property": "band gap", "method": {"name": "HSE06, without phonons or spin–orbit coupling, but for the values that name the coupling", "program": "dft", "known_error": "In our tests on 150 semiconductors to which it gave 1 to 4 eV, HSE06 missed the measured gap by 0.3 eV on average, and was up to about 1 eV too narrow in ionic ones."}, "notes": ["HSE06's band edges were sought on its k-mesh, at points where the ground state's bands lie at or near their edges, and where its own levels pointed to a narrower gap. So a place that symmetry doesn't fix is usually taken from those bands, and is only rough.", "The change that spin–orbit coupling makes to the gap is from HSE06 made self-consistent with it.", "Coordinates of k are in the reciprocal axes of the conventional cell."], "values": {"band_gap_eV": 1.74, "gap_type": "indirect", "valence_top_at": "near k = (0.86, 0, −0.27)", "conduction_bottom_at": "near k = (0, 0.58, 0)", "least_direct_gap_eV": 2.27, "least_direct_gap_at": "zone-boundary point k = (0, 1, 0)", "band_gap_with_spin_orbit_eV": 1.73, "least_direct_gap_with_spin_orbit_eV": 2.26}, "structure": {"cell": {"a": 7.902, "b": 8.888, "c": 7.697, "beta": 97.99}, "sites": [["Hg", "8f", 0.2238, 0.1352, 0.1673], ["P", "4e", 0, 0.306, 0.25], ["P", "8f", 0.117, 0.4426, 0.4736], ["Cl", "4e", 0, 0.8722, 0.25]], "relaxed_in": "r²SCAN", "starting_structure": "a calculated one from the Materials Project"}, "ground_state": {"method": "r²SCAN", "program": "dft", "energy_above_hull_meV_per_atom": 0, "band_gap_eV": 1.38, "band_gap_with_spin_orbit_eV": 1.37, "magnetic_order": "none"}, "run_times": {"this_property": ["HSE06 single point with band energies, 2 runs (12 atoms): 14 s (18 k-points, bands at 3 k-points) and 35 s (63 k-points, bands at 5 k-points) on 16 vCPUs (AMD EPYC).", "HSE06+SOC single point with band energies (12 atoms, 18 k-points, bands at 3 k-points): 1.9 min on 16 vCPUs (AMD EPYC).", "Together these used 44 vCPU-minutes."]}}